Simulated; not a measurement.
{"formula": "ScTi5C6", "space_group": "C2/m", "property": "electric field gradients and quadrupole couplings", "method": {"name": "r²SCAN", "program": "dft", "known_error": "In our tests on 74 crystals, 83 quadrupole couplings of various elements lay typically 10% from the measured ones, and within 25% four times in five, though small ones can be far off."}, "notes": ["The gradients are for atoms at rest. Vzz is the tensor's principal value of largest size. A coupling is the size of eQVzz/h, for the isotope's tabulated quadrupole moment Q (Stone, IAEA, INDC(NDS)-0833, 2021). A site's number counts its element's sites in the structure's order."], "caution": "Some of these results are doubtful; see the notes after them.", "values": {"sites": {"Sc": {"Vzz_1e21_V_per_m2": 0.11, "asymmetry": 0.21, "Vzz_axis": "towards a neighbouring C", "isotope": "45Sc", "quadrupole_coupling_size_MHz": 0.576, "highest_NQR_line_MHz": 0.123}, "Ti1": {"Vzz_1e21_V_per_m2": -1.86, "asymmetry": 0.32, "isotope": "49Ti", "quadrupole_coupling_size_MHz": 11.1, "highest_NQR_line_MHz": 2.36}, "Ti2": {"Vzz_1e21_V_per_m2": 0.29, "asymmetry": 0.05, "isotope": "49Ti", "quadrupole_coupling_size_MHz": 1.73, "highest_NQR_line_MHz": 0.371}, "Ti3": {"Vzz_1e21_V_per_m2": 1.02, "asymmetry": 0.05, "isotope": "49Ti", "quadrupole_coupling_size_MHz": 6.12, "highest_NQR_line_MHz": 1.31}, "C1": {"Vzz_1e21_V_per_m2": -0.28, "asymmetry": 0.87}, "C2": {"Vzz_1e21_V_per_m2": -0.31, "asymmetry": 0.3}}}, "structure": {"cell": {"a": 5.364, "b": 9.293, "c": 5.364, "beta": 109.52}, "sites": [["Sc", "2a", 0, 0, 0], ["Ti", "2d", 0, 0.5, 0.5], ["Ti", "4g", 0, 0.333, 0], ["Ti", "4h", 0, 0.1665, 0.5], ["C", "4i", 0.2572, 0, 0.7444], ["C", "8j", 0.2436, 0.3287, 0.7447]], "relaxed_in": "r²SCAN", "starting_structure": "a calculated one from the Alexandria database"}, "ground_state": {"method": "r²SCAN", "program": "dft", "energy_above_hull_meV_per_atom": 53, "magnetic_order": "none"}, "notes_on_the_results": {"notes": ["At Sc, a coarser mesh of k-points changes the gradient by 18%.", "At Ti1, Ti2, Ti3, C1 and C2, a coarser mesh of k-points may change the gradient by up to a quarter, or by 0.04 × 10²¹ V/m² where it is small.", "Where the asymmetry is near 1, Vzz's sign and axis say little."]}, "run_times": {"this_property": ["r²SCAN single point with electric field gradients, 2 runs (12 atoms): 11 s (9×9×9 k-mesh) and 19 s (1,470 k-points) on 16 vCPUs (AMD EPYC)."]}}